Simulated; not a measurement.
{"material": "amorphous Ti₆₂Si₂₀Zn₁₈ oxide", "family": "optical oxide films and glasses", "design": {"base": "Ti", "second": "Zn", "second_percent": 18, "third": "Si", "third_percent": 20, "fourth": null, "fourth_percent": 0}, "nominal_atomic_percent": {"O": 64.54, "Si": 7.09, "Ti": 21.99, "Zn": 6.38}, "method": "One cell of this glass, which learned potentials quenched from the melt and DFT then relaxed. One cell's values scatter about the glass's. Springs kept the hot anions from pairing. So fast a quench leaves more disorder than a real glass has, and the composition may really crystallise or unmix. VASP then calculated the cells in r²SCAN+rVV10 at one k-point, without spin. A cell counts as relaxed if no force is over 0.15 eV/Å. A learned potential proposes how the ions follow a strain or a field, and directions in which it slides are pinned. That can leave one cell's modulus a fifth too high. The moduli are Voigt's averages, an upper bound. Neighbours are counted within 1.32 times the cation's usual distance to its three nearest anions, and their means are over the cations. The mean bond length averages each kind of bond's median. The formation energy is from the elements' crystals and molecules, whose runs had their own cutoff and k-meshes, with no correction. The electrons' responses are plain r²SCAN's. The spectrum is of independent electrons on a finer mesh, with the empty bands raised by HSE06's shift. Tauc's line is fitted where α is 30,000 to 200,000 per cm, and no gap is given where it ends well below the cells' lowest transitions. The index is at 633 nm, from ε∞ in a finite field, with that spectrum's dispersion.", "check_against_measurements": {"summary": "Against measurements on dense films and bulk glasses of oxides and oxynitrides, this method's mean error, and its root-mean-square error in a change, were: density 1% low and 5% (45 cases); Young's modulus 18% low and 21% (29 cases); index 1% high and 3% (34 cases); dielectric constant κ 3% low and 37% (76 cases); Tauc gap 13% low and 23% (31 cases, and 1 with no value). Over amorphous materials of all sorts, they were 1% high and 2% for 50 bond lengths, and 1% high and 13% for 53 coordination numbers. No formation energy or thermal conductivity was compared.", "properties": {"density": {"bar": "met", "least_change_taken_as_resolved": "12%"}, "Young's modulus": {"bar": "missed, with an error in a change of 21% (23% among films), against a bar of 11% and 64% for predicting no change", "least_change_taken_as_resolved": "26%"}, "refractive index": {"bar": "missed, with an error in a change of 4.1% among films, against a bar of 3.5% and 19% for predicting no change", "least_change_taken_as_resolved": "7%"}, "dielectric constant κ": {"bar": "missed, with an error in a change of 37% (45% among films), against a bar of 15% and 90% for predicting no change", "least_change_taken_as_resolved": "57%"}, "Tauc gap": {"bar": "missed, with an error in a change of 23%, against a bar of 9% and 39% for predicting no change", "least_change_taken_as_resolved": "26%"}, "mean bond length": {"bar": "missed, with an error in a change of 2.7% among films, against a bar of 2% and 22% for predicting no change", "least_change_taken_as_resolved": "4%"}, "mean coordination number": {"bar": "missed, with an error in a change of 13% (15% among films), against a bar of 10% and 69% for predicting no change", "least_change_taken_as_resolved": "17%"}}}, "atoms_in_the_cell": {"O": 64, "Si": 7, "Ti": 22, "Zn": 6}, "density_g_per_cm3": 3.793, "youngs_modulus_gpa": 110.157, "mean_coordination": 5.057, "mean_bond_length_angstrom": 1.893, "formation_energy_ev_per_atom": -3.021, "static_dielectric_constant": 18.21, "refractive_index": 2.14, "tauc_gap_ev": 4.221, "bulk_modulus_gpa": 98.798, "shear_modulus_gpa": 41.911, "electronic_dielectric_constant": 4.354, "hse06_gap_between_levels_at_gamma_ev": 4.258, "failures": [], "structure_from_the_learned_potential": {"cubic_cell_side_angstrom": 10.53, "positions_angstrom": {"O": [[7.904, 2.908, 5.82], [1.874, 6.741, 8.626], [7.375, 0.377, 10.058], [3.158, 8.602, 7.546], [2.83, 4.582, 3.993], [10.017, 2.295, 8.099], [4.769, 6.516, 10.039], [2.255, 2.333, 8.709], [7.436, 2.387, 1.268], [4.073, 4.124, 0.416], [2.284, 1.17, 6.325], [7.828, 9.57, 4.444], [1.332, 9.271, 5.524], [0.397, 0.389, 3.936], [2.033, 7.952, 0.565], [3.887, 9.493, 1.523], [4.277, 2.956, 5.752], [2.969, 1.27, 3.778], [4.381, 5.842, 2.093], [0.756, 4.469, 9.725], [8.79, 0.052, 1.678], [5.433, 7.225, 7.802], [2.317, 7.796, 3.623], [9.735, 4.716, 7.37], [0.057, 2.787, 2.872], [0.056, 2.389, 5.507], [0.71, 6.973, 5.593], [9.143, 4.443, 1.262], [1.429, 10.425, 1.514], [5.691, 7.714, 5.559], [3.411, 6.423, 6.123], [6.608, 4.944, 0.747], [9.988, 7.081, 10.269], [8.556, 1.287, 4.074], [10.514, 2.082, 0.295], [5.371, 9.429, 8.984], [1.378, 5.458, 1.38], [3.978, 4.748, 7.913], [7.606, 3.796, 3.534], [8.103, 3.536, 9.567], [5.007, 3.198, 3.045], [7.515, 1.593, 7.72], [1.717, 4.164, 6.658], [5.29, 2.029, 9.422], [9.355, 0.136, 6.36], [5.472, 8.495, 3.263], [5.686, 5.003, 5.23], [4.214, 9.78, 5.365], [6.236, 8.369, 0.804], [7.789, 7.719, 9.023], [5.959, 1.368, 4.963], [10.207, 8.484, 3.543], [7.777, 7.033, 2.979], [9.692, 4.973, 4.581], [6.173, 0.195, 1.932], [10.073, 7.742, 7.697], [8.008, 6.756, 5.772], [7.058, 4.826, 7.596], [1.009, 10.172, 7.77], [9.667, 9.606, 9.533], [4.397, 0.578, 7.445], [2.706, 10.279, 9.817], [6.646, 10.039, 6.839], [2.203, 2.819, 1.676]], "Si": [[5.442, 9.28, 1.869], [9.354, 8.058, 9.125], [0.956, 8.114, 4.427], [5.044, 5.395, 0.647], [7.781, 3.81, 0.577], [2.528, 9.5, 0.675], [7.402, 0.795, 1.075]], "Ti": [[8.254, 3.442, 7.769], [2.653, 0.611, 8.189], [9.252, 10.166, 3.44], [1.557, 1.403, 2.749], [6.082, 7.901, 9.6], [0.407, 3.564, 1.069], [0.528, 0.642, 5.849], [6.108, 0.732, 8.682], [6.17, 3.312, 4.513], [7.579, 0.884, 5.776], [1.355, 8.42, 7.248], [1.067, 6.32, 10.285], [3.966, 1.124, 5.409], [5.069, 9.133, 6.921], [7.057, 7.94, 4.246], [3.563, 3.981, 2.434], [3.259, 4.519, 5.809], [9.371, 3.028, 4.342], [6.391, 6.075, 6.5], [3.634, 6.492, 7.956], [0.797, 3.517, 8.116], [9.709, 6.003, 6.077]], "Zn": [[2.651, 6.764, 2.083], [10.335, 0.19, 0.395], [9.229, 0.502, 8.306], [3.979, 7.962, 4.567], [8.58, 5.393, 2.893], [3.921, 3.303, 9.206]]}}, "structure_relaxed_by_dft": {"cubic_cell_side_angstrom": 10.529, "positions_angstrom": {"O": [[7.94, 2.91, 5.801], [1.88, 6.736, 8.642], [7.48, 0.441, 9.969], [3.162, 8.579, 7.524], [2.805, 4.562, 3.985], [9.942, 2.295, 8.104], [4.774, 6.52, 10.047], [2.219, 2.33, 8.719], [7.46, 2.4, 1.242], [4.068, 4.145, 0.442], [2.271, 1.16, 6.344], [7.877, 9.573, 4.477], [1.287, 9.277, 5.541], [0.39, 0.405, 3.958], [2.029, 7.93, 0.594], [3.93, 9.481, 1.488], [4.267, 2.969, 5.772], [2.983, 1.304, 3.805], [4.378, 5.85, 2.133], [0.758, 4.461, 9.718], [8.829, 0.073, 1.655], [5.426, 7.227, 7.786], [2.327, 7.814, 3.632], [9.736, 4.717, 7.37], [0.069, 2.782, 2.869], [0.066, 2.391, 5.521], [0.705, 6.955, 5.575], [9.161, 4.443, 1.245], [1.465, 10.412, 1.544], [5.675, 7.718, 5.528], [3.43, 6.381, 6.136], [6.608, 4.961, 0.784], [9.984, 7.035, 10.263], [8.551, 1.285, 4.077], [10.524, 2.06, 0.282], [5.388, 9.426, 8.991], [1.398, 5.411, 1.375], [3.97, 4.72, 7.946], [7.624, 3.789, 3.509], [8.05, 3.577, 9.54], [5.017, 3.181, 3.038], [7.351, 1.66, 7.676], [1.694, 4.159, 6.664], [5.16, 1.92, 9.556], [9.321, 0.189, 6.454], [5.528, 8.555, 3.248], [5.71, 4.997, 5.191], [4.204, 9.791, 5.362], [6.293, 8.353, 0.783], [7.8, 7.708, 8.98], [5.954, 1.385, 4.965], [10.221, 8.492, 3.517], [7.816, 7.057, 2.986], [9.68, 4.976, 4.57], [6.209, 0.21, 1.832], [10.09, 7.725, 7.688], [8.009, 6.782, 5.761], [7.069, 4.85, 7.541], [1.013, 10.17, 7.785], [9.695, 9.565, 9.549], [4.391, 0.581, 7.447], [2.683, 10.237, 9.811], [6.637, 10.009, 6.822], [2.212, 2.792, 1.676]], "Si": [[5.49, 9.29, 1.823], [9.368, 8.03, 9.121], [0.952, 8.115, 4.43], [5.043, 5.418, 0.684], [7.784, 3.834, 0.564], [2.543, 9.475, 0.686], [7.464, 0.815, 1.014]], "Ti": [[8.232, 3.438, 7.741], [2.64, 0.624, 8.207], [9.267, 10.178, 3.426], [1.561, 1.402, 2.782], [6.103, 7.884, 9.579], [0.416, 3.543, 1.062], [0.502, 0.647, 5.898], [6.033, 0.741, 8.691], [6.19, 3.312, 4.489], [7.562, 0.864, 5.782], [1.351, 8.425, 7.26], [1.08, 6.308, 10.288], [3.963, 1.151, 5.431], [5.049, 9.128, 6.909], [7.081, 7.958, 4.249], [3.56, 3.951, 2.438], [3.22, 4.512, 5.806], [9.379, 3.029, 4.346], [6.373, 6.086, 6.466], [3.639, 6.464, 7.968], [0.748, 3.519, 8.115], [9.695, 5.999, 6.069]], "Zn": [[2.614, 6.719, 2.128], [10.405, 0.154, 0.382], [9.09, 0.528, 8.419], [4.013, 8.025, 4.484], [8.586, 5.401, 2.873], [3.883, 3.293, 9.254]]}}, "run_times": ["melt and quench on the learned potential PET-MAD-S 1.6 (with VASP's single points, to correct its pressure), 6 runs (99 to 101 atoms): 4,940 to 5,832 s each on 4 vCPUs (Intel Xeon).", "r²SCAN+rVV10 relaxation in VASP, 6 runs (99 to 101 atoms): 604 to 15,260 s each on 16 vCPUs (AMD EPYC, Intel Xeon).", "r²SCAN response to a field in VASP, 4 runs (99 to 101 atoms): 1,493 to 2,033 s each on 16 vCPUs (AMD EPYC).", "r²SCAN+rVV10 force constants in VASP, 4 runs (99 to 101 atoms): 1,186 to 1,708 s each on 16 vCPUs (AMD EPYC, Intel Xeon).", "r²SCAN+rVV10 elastic constants in VASP, 6 runs (99 to 101 atoms): 1,830 to 5,934 s each on 16 vCPUs (AMD EPYC, Intel Xeon).", "HSE06 levels in VASP, 4 runs (99 to 101 atoms): 173 to 370 s each on 16 vCPUs (AMD EPYC, Intel Xeon).", "r²SCAN optical spectrum in VASP, 4 runs (99 to 101 atoms): 636 to 933 s each on 16 vCPUs (AMD EPYC)."]}